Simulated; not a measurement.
{"formula": "Tl2SnAs2Se6", "space_group": "P-3", "property": "Mössbauer parameters", "of": {"nucleus": "119Sn"}, "method": {"name": "r²SCAN+rVV10", "program": "dft", "known_error": "In our tests its isomer shifts missed 27 measured ones by 0.12 mm/s on average, and its splittings were typically a quarter off, and too large for tin(II)."}, "notes": ["The parameters are for atoms at rest. Velocities are for the γ ray of 23.87 keV. The splitting has the sign of eQVzz, for the excited level's tabulated quadrupole moment Q of −132 mb (Stone, IAEA, INDC(NDS)-0833, 2021).", "The isomer shift is against CaSnO₃ or SnO₂, from the density at the nucleus by a straight line that is fitted to the measured shifts of 27 sites. How well it ranks similar crystals hasn't been tested.", "Spin–orbit coupling is left out, which can move the gradients at and beside Tl and Sn. In our tests it moved some heavy elements' by next to nothing, and Bi's in Bi₂Se₃ by over half.", "The remaining notes are on the crystal's structure and ground state.", "Without spin–orbit coupling, a narrow gap in r²SCAN+rVV10 of a compound of Sb, Te, Hg or Tl can be too wide as well as too narrow."], "values": {"sites": {"Sn": {"isomer_shift_mm_per_s": 1.55, "quadrupole_splitting_mm_per_s": 0.11, "Vzz_1e21_V_per_m2": -1.29, "asymmetry": 0, "Vzz_axis": "along c"}}}, "structure": {"cell": {"a": 7.017, "c": 7.291}, "sites": [["Tl", "2d", "1/3", "2/3", 0.3828], ["Sn", "1a", 0, 0, 0], ["As", "2d", "1/3", "2/3", 0.9262], ["Se", "6g", 0.1054, 0.333, 0.7605]], "relaxed_in": "r²SCAN+rVV10", "starting_structure": "a calculated one, made by putting other elements into a structure from the Materials Project or the Crystallography Open Database and relaxing it with the learned potential PET-OMat"}, "ground_state": {"method": "r²SCAN+rVV10", "program": "dft", "energy_above_hull_meV_per_atom": 0, "magnetic_order": "none"}, "notes_on_the_results": {"notes": ["By Löwdin's projections, Sn's valence shell holds 1.29 s and 2.07 p electrons, of which the p orbital along the axis of Vzz holds 0.69 electrons, and the two across it 0.69 each on average. These counts move charge from anions to cations, so they compare only between sites with like neighbours, and to about 0.03 electron. In our tests an imbalance of under 0.2 electron followed the gradient poorly. In a few test crystals an s electron was worth about +3.6 mm/s of shift, and a p electron −0.4."]}, "run_times": {"this_property": ["r²SCAN+rVV10 single point with electric field gradients (11 atoms, 135 k-points): 27 s on 4 vCPUs (Intel Xeon).", "r²SCAN+rVV10 single point (11 atoms, 135 k-points): 35 s on 4 vCPUs (Intel Xeon).", "Together these used 4.1 vCPU-minutes."]}}